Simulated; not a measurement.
{"series": "Core levels after adsorption of compounds of Al on 4H-SiC(0001), with one OH on each top Si atom", "what_changes": "the ligands", "about": "These values are gathered from the members' own records, and the series may have further members that aren't given here. A pair of members is compared in the methods that have both. The methods disagree on it if two put it in opposite orders, each by more than any stated margin, and it's otherwise too close to tell if one is within that margin. Signs are counted likewise. A percentage is null where the mean size is within the margin. Agreement between methods doesn't show that they're right.", "quantities": [{"quantity": "Al 2p3/2 binding energy from the clean face's vacuum level, in eV", "methods_and_checks": ["Plane-wave PAW DFT in VASP 6.6.1, as the difference of total energies with and without a core hole, corrected on a surface for the hole's periodic images. Each functional takes the same structure, which r²SCAN+rVV10 in our DFT code relaxed, mostly from a learned potential's proposal. Each element's binding energies are tied to one measured line, so the functionals' agreement on their size shows little, and it's their changes between members that test them. The runs have a frozen core, and on our test molecules r²SCAN's 2p shifts of Al, Si, P and S were on average 6 to 7% larger than all-electron PySCF's, by up to 0.6 eV, and some metals' were off by as large a share or more. A small shift whose initial- and final-state parts nearly cancel can be off by a larger one. A member with unlike atoms of an element gives the sort that its note names. Unless the quantity names an element, that atom can be of another element from one member to the next, as the one that binds comes first. Outside metals each face has its own zero, its vacuum level, so a change of binding energy between faces includes that of their potentials, and spectra wouldn't show it as it stands. Members can differ in their site and coverage, and their own records have the known errors."], "members": [{"member": "AlCl3", "note": "2p3/2 of Al in AlCl3, bonded to 3 Cl, and to 3 O of the surface; its sort is unchecked against measurements", "r²SCAN": 79.8, "HSE06": 79.75, "PBEsol": 79.49}, {"member": "AlMe2Cl", "note": "2p3/2 of Al in AlMe2Cl, bonded to 2 C and Cl, and to O of the surface; its sort is unchecked against measurements", "r²SCAN": 78.11, "HSE06": 78.07, "PBEsol": 77.99}, {"member": "AlMe3", "note": "2p3/2 of Al in AlMe3, bonded to 3 C, and to O of the surface; its sort is unchecked against measurements", "r²SCAN": 77.19, "HSE06": 77.14, "PBEsol": 77.11}, {"member": "AlMe2(OiPr)", "note": "2p3/2 of Al in AlMe2(OiPr), bonded to O and 2 C, and to O of the surface; its sort is unchecked against measurements", "r²SCAN": 77.92, "HSE06": 77.87, "PBEsol": 77.81}, {"member": "AlEt3", "note": "2p3/2 of Al in AlEt3, bonded to 3 C, and to O of the surface; its sort is unchecked against measurements", "r²SCAN": 76.96, "HSE06": 76.93, "PBEsol": 76.9}], "agreement": {"margin": 0.1, "all methods": {"on_each_member's_sign": {"agree": 5, "disagree": 0}, "on_each_pair's_order": {"agree": 10, "disagree": 0}}, "HSE06 against r²SCAN": {"on_each_member's_sign": {"agree": 5, "disagree": 0}, "on_each_pair's_order": {"agree": 10, "disagree": 0}, "mean_difference": -0.044, "mean_absolute_difference_as_percent_of_the_mean_size": 0.1, "mean_absolute_difference_in_changes_between_members_as_percent_of_their_mean_size": 0.8}, "PBEsol against r²SCAN": {"on_each_member's_sign": {"agree": 5, "disagree": 0}, "on_each_pair's_order": {"agree": 10, "disagree": 0}, "mean_difference": -0.136, "mean_absolute_difference_as_percent_of_the_mean_size": 0.2, "mean_absolute_difference_in_changes_between_members_as_percent_of_their_mean_size": 8.2}}}, {"quantity": "shift of the named atom's line from the free molecule's, in eV", "methods_and_checks": ["Plane-wave PAW DFT in VASP 6.6.1, as the difference of total energies with and without a core hole, corrected on a surface for the hole's periodic images. Each functional takes the same structure, which r²SCAN+rVV10 in our DFT code relaxed, mostly from a learned potential's proposal. Each element's binding energies are tied to one measured line, so the functionals' agreement on their size shows little, and it's their changes between members that test them. The runs have a frozen core, and on our test molecules r²SCAN's 2p shifts of Al, Si, P and S were on average 6 to 7% larger than all-electron PySCF's, by up to 0.6 eV, and some metals' were off by as large a share or more. A small shift whose initial- and final-state parts nearly cancel can be off by a larger one. A member with unlike atoms of an element gives the sort that its note names. Unless the quantity names an element, that atom can be of another element from one member to the next, as the one that binds comes first. Outside metals each face has its own zero, its vacuum level, so a change of binding energy between faces includes that of their potentials, and spectra wouldn't show it as it stands. Members can differ in their site and coverage, and their own records have the known errors."], "members": [{"member": "AlCl3", "note": "2p3/2 of Al in AlCl3, bonded to 3 Cl, and to 3 O of the surface; counted from free AlCl3's Al bonded to 3 Cl; its sort is unchecked against measurements", "r²SCAN": -2.84, "HSE06": -2.89, "PBEsol": -2.92}, {"member": "AlMe2Cl", "note": "2p3/2 of Al in AlMe2Cl, bonded to 2 C and Cl, and to O of the surface; counted from free AlMe2Cl's Al bonded to 2 C and Cl; its sort is unchecked against measurements", "r²SCAN": -2.34, "HSE06": -2.36, "PBEsol": -2.38}, {"member": "AlMe3", "note": "2p3/2 of Al in AlMe3, bonded to 3 C, and to O of the surface; counted from free AlMe3's Al bonded to 3 C; its sort is unchecked against measurements", "r²SCAN": -2.15, "HSE06": -2.17, "PBEsol": -2.2}, {"member": "AlMe2(OiPr)", "note": "2p3/2 of Al in AlMe2(OiPr), bonded to O and 2 C, and to O of the surface; counted from free AlMe2(OiPr)'s Al bonded to O and 2 C; its sort is unchecked against measurements", "r²SCAN": -1.52, "HSE06": -1.56, "PBEsol": -1.56}, {"member": "AlEt3", "note": "2p3/2 of Al in AlEt3, bonded to 3 C, and to O of the surface; counted from free AlEt3's Al bonded to 3 C; its sort is unchecked against measurements", "r²SCAN": -1.94, "HSE06": -1.95, "PBEsol": -1.98}], "agreement": {"margin": 0.1, "all methods": {"on_each_member's_sign": {"agree": 5, "disagree": 0}, "on_each_pair's_order": {"agree": 10, "disagree": 0}}, "HSE06 against r²SCAN": {"on_each_member's_sign": {"agree": 5, "disagree": 0}, "on_each_pair's_order": {"agree": 10, "disagree": 0}, "mean_difference": -0.028, "mean_absolute_difference_as_percent_of_the_mean_size": 1.3, "mean_absolute_difference_in_changes_between_members_as_percent_of_their_mean_size": 3.3}, "PBEsol against r²SCAN": {"on_each_member's_sign": {"agree": 5, "disagree": 0}, "on_each_pair's_order": {"agree": 10, "disagree": 0}, "mean_difference": -0.05, "mean_absolute_difference_as_percent_of_the_mean_size": 2.3, "mean_absolute_difference_in_changes_between_members_as_percent_of_their_mean_size": 3.0}}}, {"quantity": "Cl 2p3/2 binding energy from the clean face's vacuum level, in eV", "methods_and_checks": ["Plane-wave PAW DFT in VASP 6.6.1, as the difference of total energies with and without a core hole, corrected on a surface for the hole's periodic images. Each functional takes the same structure, which r²SCAN+rVV10 in our DFT code relaxed, mostly from a learned potential's proposal. Each element's binding energies are tied to one measured line, so the functionals' agreement on their size shows little, and it's their changes between members that test them. The runs have a frozen core, and on our test molecules r²SCAN's 2p shifts of Al, Si, P and S were on average 6 to 7% larger than all-electron PySCF's, by up to 0.6 eV, and some metals' were off by as large a share or more. A small shift whose initial- and final-state parts nearly cancel can be off by a larger one. A member with unlike atoms of an element gives the sort that its note names. Unless the quantity names an element, that atom can be of another element from one member to the next, as the one that binds comes first. Outside metals each face has its own zero, its vacuum level, so a change of binding energy between faces includes that of their potentials, and spectra wouldn't show it as it stands. Members can differ in their site and coverage, and their own records have the known errors."], "members": [{"member": "AlCl3", "note": "2p3/2 of Cl in AlCl3, bonded to Al; its sort is unchecked against measurements", "r²SCAN": 202.81, "HSE06": 202.78, "PBEsol": 202.89}, {"member": "AlMe2Cl", "note": "2p3/2 of Cl in AlMe2Cl, bonded to Al; its sort is unchecked against measurements", "r²SCAN": 203.23, "HSE06": 203.2, "PBEsol": 203.27}], "agreement": {"margin": 0.1, "all methods": {"on_each_member's_sign": {"agree": 2, "disagree": 0}, "on_each_pair's_order": {"agree": 1, "disagree": 0}}, "HSE06 against r²SCAN": {"on_each_member's_sign": {"agree": 2, "disagree": 0}, "on_each_pair's_order": {"agree": 1, "disagree": 0}, "mean_difference": -0.03, "mean_absolute_difference_as_percent_of_the_mean_size": 0.0, "mean_absolute_difference_in_changes_between_members_as_percent_of_their_mean_size": 0.0}, "PBEsol against r²SCAN": {"on_each_member's_sign": {"agree": 2, "disagree": 0}, "on_each_pair's_order": {"agree": 1, "disagree": 0}, "mean_difference": 0.06, "mean_absolute_difference_as_percent_of_the_mean_size": 0.0, "mean_absolute_difference_in_changes_between_members_as_percent_of_their_mean_size": 9.5}}}, {"quantity": "C 1s binding energy from the clean face's vacuum level, in eV", "methods_and_checks": ["Plane-wave PAW DFT in VASP 6.6.1, as the difference of total energies with and without a core hole, corrected on a surface for the hole's periodic images. Each functional takes the same structure, which r²SCAN+rVV10 in our DFT code relaxed, mostly from a learned potential's proposal. Each element's binding energies are tied to one measured line, so the functionals' agreement on their size shows little, and it's their changes between members that test them. The runs have a frozen core, and on our test molecules r²SCAN's 2p shifts of Al, Si, P and S were on average 6 to 7% larger than all-electron PySCF's, by up to 0.6 eV, and some metals' were off by as large a share or more. A small shift whose initial- and final-state parts nearly cancel can be off by a larger one. A member with unlike atoms of an element gives the sort that its note names. Unless the quantity names an element, that atom can be of another element from one member to the next, as the one that binds comes first. Outside metals each face has its own zero, its vacuum level, so a change of binding energy between faces includes that of their potentials, and spectra wouldn't show it as it stands. Members can differ in their site and coverage, and their own records have the known errors."], "members": [{"member": "AlMe2Cl", "note": "1s of C in AlMe2Cl, bonded to 3 H and Al; its sort is unchecked against measurements", "r²SCAN": 287.56, "HSE06": 287.6, "PBEsol": 287.67}, {"member": "AlMe3", "note": "1s of C in AlMe3, bonded to 3 H and Al; its sort is unchecked against measurements", "r²SCAN": 287.59, "HSE06": 287.62, "PBEsol": 287.69}, {"member": "AlMe2(OiPr)", "note": "1s of C in AlMe2(OiPr), bonded to 3 H and Al; its sort is unchecked against measurements", "r²SCAN": 287.8, "HSE06": 287.83, "PBEsol": 287.89}, {"member": "AlEt3", "note": "1s of C in AlEt3, bonded to 2 H, C and Al; its sort is unchecked against measurements", "r²SCAN": 287.57, "HSE06": 287.61, "PBEsol": 287.71}], "agreement": {"margin": 0.1, "all methods": {"on_each_member's_sign": {"agree": 4, "disagree": 0}, "on_each_pair's_order": {"agree": 3, "disagree": 0, "too_close_to_tell": 3}}, "HSE06 against r²SCAN": {"on_each_member's_sign": {"agree": 4, "disagree": 0}, "on_each_pair's_order": {"agree": 3, "disagree": 0, "too_close_to_tell": 3}, "mean_difference": 0.035, "mean_absolute_difference_as_percent_of_the_mean_size": 0.0, "mean_absolute_difference_in_changes_between_members_as_percent_of_their_mean_size": 5.4}, "PBEsol against r²SCAN": {"on_each_member's_sign": {"agree": 4, "disagree": 0}, "on_each_pair's_order": {"agree": 3, "disagree": 0, "too_close_to_tell": 3}, "mean_difference": 0.11, "mean_absolute_difference_as_percent_of_the_mean_size": 0.0, "mean_absolute_difference_in_changes_between_members_as_percent_of_their_mean_size": 21.6}}}]}